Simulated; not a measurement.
{"formula": "Cs3Sb2Cl9", "space_group": "P321", "property": "relaxed structure and ground state", "method": {"name": "SCAN", "program": "VASP 6.6.1", "in_general": "The crystal is relaxed with density functional theory in VASP, a plane-wave PAW code, using SCAN, a meta-GGA functional, with spin. DFT starts from a learned potential's guess (PET-MAD or PET-OMat) where that lies near the starting structure, and from the starting structure too where the guess goes far. A few collinear magnetic orders are tried wherever a moment survives, and the relaxation keeps the starting symmetry unless such an order lowers it. All this is at 0 K, for perfectly ordered crystals, without zero-point energy, spin–orbit coupling, a Hubbard U or long-range dispersion forces. VASP gives the energies, forces and stresses, and our own optimiser moves the atoms and the cell, with the stress corrected for the finite cutoff."}, "structure": {"cell": {"a": 7.596, "c": 9.309}, "sites": [["Cs", "1a", 0, 0, 0], ["Cs", "2d", "1/3", "2/3", 0.3298], ["Sb", "2d", "1/3", "2/3", 0.8112], ["Cl", "3e", 0.4857, 0, 0], ["Cl", "6g", 0.1705, 0.8215, 0.6624]], "relaxed_in": "SCAN", "starting_structure": "a measured one from the Crystallography Open Database", "before_relaxation": {"space_group": "P321", "cell": {"a": 7.633, "c": 9.345}, "sites": [["Cs", "1a", 0, 0, 0], ["Cs", "2d", "1/3", "2/3", 0.3241], ["Sb", "2d", "1/3", "2/3", 0.8139], ["Cl", "3e", 0.4706, 0, 0], ["Cl", "6g", 0.1517, 0.7947, 0.6781]]}}, "values": {"volume_Å3_per_atom": 33.22, "density_g_per_cm3": 3.43, "formation_energy_eV_per_atom": -1.641, "band_gap_eV": 2.49, "least_direct_gap_eV": 2.67, "magnetic_order": "none"}, "measured": ["Measured at an unlisted temperature: a = 7.633 Å and c = 9.345 Å (Zeitschrift für Kristallographie 134, 142, 1971; COD 8104220). The relaxed volume is 1.4% smaller. In the measured cell, the relaxed fractional coordinates put every atom within 0.24 Å of its measured place."], "notes_on_the_results": {"notes": ["Relaxed Cs₃Sb₂Cl₉: space group P321, 14 atoms in the primitive cell, 33.22 Å³ per atom, 3.43 g/cm³", "Neighbours: Cs1 has 12 Cl (3 at 3.69, 6 at 3.89 and 3 at 3.91 Å) [CsCl₁₂ cuboctahedron]. Cs2 has 12 Cl (3 at 3.74, 6 at 3.77 and 3 at 3.83 Å) [CsCl₁₂ cuboctahedron]. Sb has 6 Cl (3 at 2.51 and 3 at 2.81 Å). Cl1 has 2 Sb at 2.81 Å (176° apart) and 4 Cs (1 at 3.69, 2 at 3.77 and 1 at 3.91 Å). Cl2 has 1 Sb at 2.51 Å and 4 Cs at 3.74 to 3.89 Å.", "DFT ends in this structure both from the starting structure and from a learned potential's guess.", "Formation energy: −1.641 eV per atom, from bcc Cs (space group Im-3m), rhombohedral Sb (space group R-3m) and Cl₂ molecules.", "Magnetism: no moments survive from a start with parallel spins.", "Band gap (SCAN): 2.49 eV, indirect, from Γ to a point near k = (0, 0.11, 0.44). The least direct gap is 2.67 eV, at Γ. Here k is in the reciprocal axes of the conventional cell."]}, "run_times": {"this_calculation": ["VASP, SCAN single point, 2 runs (14 atoms, 18 k-points, spin-polarised, light settings): 5.8 to 7.5 min each on 4 vCPUs (Intel Xeon).", "The learned potential PET-OMat, finite-difference Hessian to precondition DFT's relaxation, 3 runs (14 atoms): 10 to 15 s each on 4 vCPUs (AMD EPYC), summing to 36 s.", "VASP, SCAN relaxation, 2 runs (14 atoms, 12 steps): 17 min (18 k-points) and 20 min (4×4×4 k-mesh) on 16 vCPUs (Intel Xeon).", "VASP, SCAN relaxation (14 atoms, 9 k-points, 9 steps): 18 min on 4 vCPUs (Intel Xeon).", "VASP, SCAN single point with band energies (14 atoms, 18 k-points, bands at 38 k-points): 11 min on 4 vCPUs (Intel Xeon).", "Together these used 13 vCPU-hours."]}}